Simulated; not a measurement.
{"formula": "Ca3MgS4", "space_group": "P4/mmm", "property": "refractive index and optical absorption", "method": {"name": "r²SCAN by independent particles, moved to HSE06's gap, without excitons, local fields, phonons or spin–orbit coupling", "program": "dft", "known_error": "In our tests on 54 crystals with direct gaps over 1.2 eV, it missed the refractive index measured below the gap by 3% on average, while Abbe numbers were about a quarter too high, and absorption near the edge was often only half the measured."}, "notes": ["The onsets share the error of HSE06's gap. In our tests on 150 semiconductors to which it gave 1 to 4 eV, HSE06 missed the measured gap by 0.3 eV on average, and was up to about 1 eV too narrow in ionic ones.", "The remaining notes are on the crystal's structure and ground state.", "The gap in r²SCAN is typically 20 to 30% too narrow, by our tests."], "values": {"refractive_index_at_long_wavelengths": 2.16, "electronic_permittivity": 4.66, "refractive_index_at_589_nm": 2.24, "birefringence_at_long_wavelengths": 0.0, "birefringence_at_589_nm": 0.001, "abbe_number": 20, "onset_of_direct_absorption_at_1_per_μm_eV": 4.16, "onset_above_band_gap_eV": 0.76, "onset_of_direct_absorption_at_10_per_μm_eV": 4.54, "direct_absorption_at_589_nm_per_μm": 0, "efficiency_of_an_ideal_solar_cell_0.5_μm_thick_by_direct_absorption_percent": 0.1}, "structure": {"cell": {"a": 3.965, "c": 11.123}, "sites": [["Ca", "1a", 0, 0, 0], ["Ca", "2h", 0.5, 0.5, 0.2559], ["Mg", "1b", 0, 0, 0.5], ["S", "1c", 0.5, 0.5, 0], ["S", "1d", 0.5, 0.5, 0.5], ["S", "2g", 0, 0, 0.2608]], "relaxed_in": "r²SCAN", "starting_structure": "a calculated one from the Alexandria database"}, "ground_state": {"method": "r²SCAN", "program": "dft", "energy_above_hull_meV_per_atom": 42, "magnetic_order": "none"}, "notes_on_the_results": {"notes": ["Every transition is moved up by 0.60 eV, which makes the least direct gap 3.40 eV, as in HSE06. That is also its band gap.", "The transition across r²SCAN's least direct gap, at Γ, is weak: its Kane energy 2|p|²/m is 0.09 eV, as a mean over polarisations (0.13 across c and 0.00 along c). That is summed over the 2 transitions within about 0.03 eV of the lowest. The first transition at that point whose mean Kane energy is 1 eV or more lies 0.75 eV higher.", "Direct absorption that is under 1 per μm, but can still matter in a thick piece, begins at the least direct gap of 3.40 eV.", "Some polarisation reaches 1 per μm at 4.15 eV, and at 4.42 eV all of them do, a spread of 0.27 eV. By axis, it is first reached at 4.15 eV across c and 4.42 eV along c.", "Up to 10 eV, the mean ε₂, smoothed, has peaks of 5.8 at 5.5 eV and 8.1 at 7.1 eV."]}, "run_times": {"this_property": ["HSE06 single point with band energies (8 atoms, 50 k-points, bands at 4 k-points): 13 s on 16 vCPUs (AMD EPYC).", "r²SCAN single point with independent-particle optics, 2 runs (8 atoms, 100 k-points): 7 s (1 k-point for the optics, 31 empty bands) and 81 s (49 empty bands) on 4 vCPUs (AMD EPYC).", "Together these used 9.3 vCPU-minutes."]}}